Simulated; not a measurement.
{"series": "Adatoms on Ta(110) with Cr in a quarter of its top layer", "what_changes": "the adatom", "about": "These values are gathered from the members' own records, and the series may have further members that aren't given here. A pair of members is compared in the methods that have both. The methods disagree on it if two put it in opposite orders, each by more than any stated margin, and it's otherwise too close to tell if one is within that margin. Signs are counted likewise. A percentage is null where the mean size is within the margin. Agreement between methods doesn't show that they're right.", "quantities": [{"quantity": "barrier for hopping, in the easiest direction, in eV", "methods_and_checks": ["Plane-wave PAW in the DFT code. Sites and paths were searched on a learned potential that was corrected to each member's first method, and were converged in every semilocal one, while any hybrid's values are single points. A barrier for hopping is the highest saddle on the lowest route that was found from the adatom's lowest site to a copy of it, less that site's energy. On flat faces, mostly of metals, r²SCAN+rVV10's barriers have a median error of 26% against 87 measurements, which misses our mark of 20%. No strained, capped, alloyed or partly covered metal was among them."], "members": [{"member": "Co", "note": "Its own record lists a doubt.", "PBEsol": 0.99, "r²SCAN+rVV10": 0.728, "RPBE": 0.817}, {"member": "Cu", "note": "Its own record lists a doubt.", "PBEsol": 0.619, "r²SCAN+rVV10": 0.492, "RPBE": 0.498}, {"member": "Mo", "PBEsol": 1.704, "r²SCAN+rVV10": 1.423, "RPBE": 1.47}, {"member": "Ru", "note": "Its own record lists a doubt.", "PBEsol": 1.312, "r²SCAN+rVV10": 0.997, "RPBE": 1.053}, {"member": "W", "PBEsol": 1.913, "r²SCAN+rVV10": 1.693, "RPBE": 1.68}], "agreement": {"margin": 0.02, "all methods": {"on_each_member's_sign": {"agree": 5, "disagree": 0}, "on_each_pair's_order": {"agree": 10, "disagree": 0}}, "r²SCAN+rVV10 against PBEsol": {"on_each_member's_sign": {"agree": 5, "disagree": 0}, "on_each_pair's_order": {"agree": 10, "disagree": 0}, "mean_difference": -0.241, "mean_absolute_difference_as_percent_of_the_mean_size": 18.4, "mean_absolute_difference_in_changes_between_members_as_percent_of_their_mean_size": 13.2}, "RPBE against PBEsol": {"on_each_member's_sign": {"agree": 5, "disagree": 0}, "on_each_pair's_order": {"agree": 10, "disagree": 0}, "mean_difference": -0.204, "mean_absolute_difference_as_percent_of_the_mean_size": 15.6, "mean_absolute_difference_in_changes_between_members_as_percent_of_their_mean_size": 10.2}}}, {"quantity": "barrier for exchange with a surface atom, in eV", "methods_and_checks": ["Plane-wave PAW in the DFT code. Sites and paths were searched on a learned potential that was corrected to each member's first method, and were converged in every semilocal one, while any hybrid's values are single points. In an exchange the adatom takes a surface atom's place, and that atom becomes the adatom. On flat faces, mostly of metals, r²SCAN+rVV10's barriers have a median error of 26% against 87 measurements, which misses our mark of 20%. No strained, capped, alloyed or partly covered metal was among them."], "members": [{"member": "Co", "note": "Its own record lists a doubt.", "r²SCAN+rVV10": 1.054}, {"member": "Cu", "note": "Its own record lists a doubt.", "PBEsol": 1.128, "RPBE": 1.465}, {"member": "Mo", "PBEsol": 0.644, "r²SCAN+rVV10": 1.153, "RPBE": 0.928}, {"member": "Ru", "note": "Its own record lists a doubt.", "PBEsol": 0.63, "r²SCAN+rVV10": 1.253, "RPBE": 1.048}, {"member": "W", "PBEsol": 0.638, "r²SCAN+rVV10": 1.097, "RPBE": 0.935}], "agreement": {"margin": 0.02, "all methods": {"on_each_member's_sign": {"agree": 4, "disagree": 0}, "on_each_pair's_order": {"agree": 3, "disagree": 0, "too_close_to_tell": 3}}, "PBEsol against r²SCAN+rVV10": {"on_each_member's_sign": {"agree": 3, "disagree": 0}, "on_each_pair's_order": {"agree": 0, "disagree": 0, "too_close_to_tell": 3}, "mean_difference": -0.53, "mean_absolute_difference_as_percent_of_the_mean_size": 45.4, "mean_absolute_difference_in_changes_between_members_as_percent_of_their_mean_size": 105.1}, "RPBE against r²SCAN+rVV10": {"on_each_member's_sign": {"agree": 3, "disagree": 0}, "on_each_pair's_order": {"agree": 2, "disagree": 0, "too_close_to_tell": 1}, "mean_difference": -0.197, "mean_absolute_difference_as_percent_of_the_mean_size": 16.9, "mean_absolute_difference_in_changes_between_members_as_percent_of_their_mean_size": 40.4}}}, {"quantity": "adsorption energy, in eV", "methods_and_checks": ["Plane-wave PAW in the DFT code. Sites and paths were searched on a learned potential that was corrected to each member's first method, and were converged in every semilocal one, while any hybrid's values are single points. An adsorption energy is from the clean slab and the free atom, and is negative where the atom binds. Against 26 measured adsorption energies of metal atoms, nearly all on metals, r²SCAN+rVV10's median error is 26% (0.53 eV; always guessing the measured median gives 15%), and it binds too strongly in 21. That misses our mark of 10%."], "members": [{"member": "Co", "note": "Its own record lists a doubt.", "PBEsol": -5.708, "r²SCAN+rVV10": -4.567, "RPBE": -4.431}, {"member": "Cu", "note": "Its own record lists a doubt.", "PBEsol": -4.092, "r²SCAN+rVV10": -4.012, "RPBE": -3.309}, {"member": "Mo", "PBEsol": -6.493, "r²SCAN+rVV10": -5.068, "RPBE": -5.129}, {"member": "Ru", "note": "Its own record lists a doubt.", "PBEsol": -7.943, "r²SCAN+rVV10": -6.693, "RPBE": -6.446}, {"member": "W", "PBEsol": -7.904, "r²SCAN+rVV10": -6.72, "RPBE": -6.522}], "agreement": {"margin": 0.02, "all methods": {"on_each_member's_sign": {"agree": 5, "disagree": 0}, "on_each_pair's_order": {"agree": 9, "disagree": 1}}, "r²SCAN+rVV10 against PBEsol": {"on_each_member's_sign": {"agree": 5, "disagree": 0}, "on_each_pair's_order": {"agree": 9, "disagree": 1}, "mean_difference": 1.02, "mean_absolute_difference_as_percent_of_the_mean_size": 15.8, "mean_absolute_difference_in_changes_between_members_as_percent_of_their_mean_size": 28.3}, "RPBE against PBEsol": {"on_each_member's_sign": {"agree": 5, "disagree": 0}, "on_each_pair's_order": {"agree": 9, "disagree": 1}, "mean_difference": 1.26, "mean_absolute_difference_as_percent_of_the_mean_size": 19.6, "mean_absolute_difference_in_changes_between_members_as_percent_of_their_mean_size": 15.5}}}]}